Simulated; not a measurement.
{"formula": "LiCSO3F3", "space_group": "P2_1/c", "property": "phonon spectrum", "method": {"name": "harmonic phonons by finite displacements in r²SCAN+rVV10", "program": "The DFT code for the forces and phonopy 4.13 for the interpolation, with our own scripts for the force constants and sums", "known_error": "In our tests of r²SCAN on insulators without moments, the highest optical frequency at Γ, without any longitudinal shift, was typically 1.3% from the measured one (91 crystals) and the entropy at 298 K 1.2% (62), with nine in ten within about 6 and 4%, but one soft polar mode was 30% too low."}, "notes": ["The force constants are from frozen waves at 8 distinct wavevectors, on a superlattice that is at least 9 Å across.", "The LO–TO splitting is from Born charges and ε∞ found by perturbation theory with r²SCAN.", "The optical frequencies at Γ are without the shift of the longitudinal modes.", "The sums over the modes are given whether or not the crystal survives to each temperature, and leave out anharmonicity and thermal expansion.", "An instability between the calculated wavevectors could be missed, as could a weak one to a uniform strain.", "The Debye temperature is that of a Debye spectrum with the same mean frequency, and can lie far from the usual one, which rests on the sound waves.", "Wavevectors q are in the reciprocal axes of the conventional cell.", "The remaining notes are on the crystal's structure and ground state.", "The gap in r²SCAN+rVV10 is typically 20 to 30% too narrow, by our tests."], "caution": "Some of these results are doubtful; see the notes after them.", "structure": {"cell": {"a": 9.801, "b": 4.977, "c": 9.484, "beta": 93}, "sites": [["Li", "4e", 0.1035, 0.1116, 0.0927], ["C", "4e", 0.3501, 0.722, 0.4109], ["S", "4e", 0.1843, 0.6038, 0.915], ["O", "4e", 0.091, 0.6815, 0.4542], ["O", "4e", 0.1554, -0.0049, 0.2735], ["O", "4e", 0.2063, 0.0993, 0.5227], ["F", "4e", 0.3403, 0.5159, 0.3221], ["F", "4e", 0.3838, 0.6316, 0.5408], ["F", "4e", 0.4457, 0.6102, 0.8703]], "relaxed_in": "r²SCAN+rVV10", "starting_structure": "a measured one from the Crystallography Open Database"}, "values": {"has_imaginary_modes": false, "highest_frequency_cm-1": 1363, "optical_frequencies_at_gamma_cm-1": [35, 38, 40, 44, 46, 50, 57, 60, 68, 70, 70, 70, 72, 74, 78, 79, 83, 94, 96, 107, 114, 118, 125, 129, 136, 189, 189, 202, 208, 212, 217, 242, 243, 289, 292, 309, 312, 319, 324, 330, 331, 346, 346, 351, 355, 367, 369, 374, 375, 404, 435, 442, 444, 455, 482, 486, 490, 514, 515, 520, 521, 525, 527, 532, 532, 577, 579, 583, 584, 585, 591, 593, 604, 631, 648, 656, 660, 769, 769, 770, 770, 1029, 1030, 1049, 1068, 1153, 1153, 1169, 1170, 1186, 1186, 1193, 1195, 1201, 1208, 1208, 1208, 1244, 1244, 1246, 1251, 1298, 1302, 1346, 1349], "highest_longitudinal_frequency_at_gamma_cm-1": 1363, "frequencies_at_zone_boundary_cm-1": {"q = (0, 0, 1/2)": [25, 25, 29, 29, 39, 39, 44, 44, 59, 59, 65, 65, 70, 70, 72, 72, 78, 78, 87, 87, 94, 94, 106, 106, 119, 119, 130, 130, 189, 189, 206, 206, 215, 215, 243, 243, 291, 291, 311, 311, 321, 321, 333, 333, 346, 346, 351, 351, 368, 368, 379, 379, 412, 412, 445, 445, 475, 475, 500, 500, 517, 517, 523, 523, 527, 527, 533, 533, 579, 579, 582, 582, 590, 590, 598, 598, 638, 638, 660, 660, 769, 769, 769, 769, 1029, 1029, 1057, 1057, 1161, 1161, 1176, 1176, 1183, 1183, 1196, 1196, 1203, 1203, 1207, 1207, 1244, 1244, 1250, 1250, 1323, 1323, 1360, 1360], "q = (1/2, 0, 0)": [26, 27, 30, 35, 38, 40, 46, 49, 49, 50, 61, 63, 68, 68, 69, 78, 80, 81, 83, 86, 91, 95, 96, 104, 114, 121, 128, 139, 198, 198, 198, 207, 212, 215, 241, 244, 294, 295, 304, 308, 316, 323, 335, 338, 340, 348, 352, 360, 367, 369, 375, 376, 404, 442, 444, 448, 455, 485, 487, 494, 515, 516, 519, 521, 524, 528, 531, 532, 575, 581, 583, 584, 585, 593, 595, 604, 651, 653, 660, 661, 768, 768, 770, 771, 1039, 1041, 1066, 1069, 1153, 1154, 1169, 1170, 1187, 1194, 1195, 1195, 1203, 1204, 1205, 1216, 1244, 1248, 1249, 1254, 1299, 1302, 1346, 1348], "q = (1/2, 0, 1/2)": [27, 27, 36, 36, 40, 40, 47, 47, 62, 62, 64, 64, 68, 68, 72, 72, 80, 80, 85, 85, 94, 94, 98, 98, 119, 119, 126, 126, 196, 196, 206, 206, 213, 213, 243, 243, 294, 294, 306, 306, 319, 319, 338, 338, 342, 342, 355, 355, 367, 367, 379, 379, 414, 414, 445, 445, 481, 481, 493, 493, 517, 517, 520, 520, 527, 527, 531, 531, 577, 577, 583, 583, 591, 591, 598, 598, 649, 649, 658, 658, 768, 768, 770, 770, 1046, 1046, 1048, 1048, 1161, 1161, 1175, 1175, 1184, 1184, 1196, 1196, 1202, 1202, 1209, 1209, 1243, 1243, 1250, 1250, 1330, 1330, 1341, 1341], "q = (1/2, 1/2, 1/2)": [29, 29, 35, 35, 38, 38, 49, 49, 64, 64, 66, 66, 69, 69, 79, 79, 82, 82, 87, 87, 105, 105, 107, 107, 133, 133, 139, 139, 183, 183, 201, 201, 214, 214, 228, 228, 295, 295, 316, 316, 329, 329, 330, 330, 341, 341, 343, 343, 361, 361, 368, 368, 443, 443, 448, 448, 473, 473, 480, 480, 515, 515, 517, 517, 530, 530, 532, 532, 576, 576, 579, 579, 596, 596, 598, 598, 638, 638, 658, 658, 769, 769, 770, 770, 1037, 1037, 1040, 1040, 1160, 1160, 1167, 1167, 1184, 1184, 1205, 1205, 1214, 1214, 1219, 1219, 1251, 1251, 1279, 1279, 1312, 1312, 1329, 1329], "q = (1/2, 1/2, 0)": [34, 34, 37, 37, 50, 50, 55, 55, 65, 65, 68, 68, 70, 70, 72, 72, 84, 84, 87, 87, 104, 104, 107, 107, 120, 120, 144, 144, 183, 183, 201, 201, 213, 213, 229, 229, 295, 295, 316, 316, 326, 326, 334, 334, 340, 340, 344, 344, 360, 360, 367, 367, 437, 437, 454, 454, 465, 465, 494, 494, 514, 514, 516, 516, 528, 528, 533, 533, 575, 575, 578, 578, 593, 593, 601, 601, 639, 639, 657, 657, 769, 769, 770, 770, 1036, 1036, 1041, 1041, 1152, 1152, 1171, 1171, 1186, 1186, 1203, 1203, 1213, 1213, 1220, 1220, 1249, 1249, 1290, 1290, 1312, 1312, 1324, 1324], "q = (0, 1/2, 1/2)": [35, 35, 36, 36, 42, 42, 56, 56, 60, 60, 62, 62, 75, 75, 76, 76, 87, 87, 91, 91, 98, 98, 106, 106, 127, 127, 136, 136, 183, 183, 206, 206, 212, 212, 229, 229, 298, 298, 316, 316, 323, 323, 330, 330, 342, 342, 344, 344, 360, 360, 367, 367, 443, 443, 448, 448, 474, 474, 479, 479, 515, 515, 516, 516, 529, 529, 534, 534, 576, 576, 578, 578, 596, 596, 598, 598, 642, 642, 654, 654, 768, 768, 771, 771, 1033, 1033, 1045, 1045, 1160, 1160, 1168, 1168, 1188, 1188, 1194, 1194, 1216, 1216, 1220, 1220, 1259, 1259, 1276, 1276, 1312, 1312, 1330, 1330], "q = (0, 1/2, 0)": [38, 38, 41, 41, 49, 49, 55, 55, 62, 62, 69, 69, 72, 72, 79, 79, 86, 86, 89, 89, 103, 103, 104, 104, 114, 114, 139, 139, 182, 182, 206, 206, 211, 211, 229, 229, 298, 298, 317, 317, 322, 322, 332, 332, 342, 342, 345, 345, 360, 360, 367, 367, 438, 438, 454, 454, 465, 465, 493, 493, 513, 513, 516, 516, 529, 529, 533, 533, 575, 575, 578, 578, 593, 593, 602, 602, 643, 643, 653, 653, 768, 768, 771, 771, 1033, 1033, 1045, 1045, 1152, 1152, 1171, 1171, 1190, 1190, 1194, 1194, 1214, 1214, 1220, 1220, 1254, 1254, 1290, 1290, 1312, 1312, 1323, 1323]}, "dispersion_cm-1": {"(ζ, 0, 0)": {"ζ = 0": [0, 0, 0, 35, 38, 41, 44, 46, 51, 57, 60, 68, 70, 70, 70, 72, 74, "…", 1255, 1299, 1302, 1346, 1349], "ζ = 1/4*": [15, 17, 25, 33, 36, 45, 45, 46, 49, 58, 59, 63, 66, 68, 70, "…", 1254, 1299, 1302, 1346, 1348], "ζ = 1/2": [26, 27, 30, 35, 37, 40, 46, 49, 49, 50, 61, 63, 68, 68, 69, "…", 1254, 1299, 1302, 1346, 1348]}, "(0, ζ, 0)": {"ζ = 0": [0, 0, 0, 35, 38, 40, 44, 46, 50, 57, 60, 68, 70, 70, 70, 72, 74, "…", 1298, 1298, 1302, 1346, 1350], "ζ = 1/4*": [14, 30, 33, 35, 44, 48, 53, 54, 58, 59, 66, 67, 70, 70, 74, "…", 1297, 1302, 1306, 1336, 1337], "ζ = 1/2": [38, 38, 41, 41, 49, 49, 55, 55, 63, 63, 69, 69, 73, 73, 79, 79, 86, 86, 89, 89, 103, 103, 104, 104, 114, 114, 139, 139, 182, 182, "…", 1220, 1220, 1254, 1254, 1290, 1290, 1312, 1312, 1323, 1323]}, "(0, 0, ζ)": {"ζ = 0": [0, 0, 0, 35, 38, 41, 44, 46, 51, 57, 60, 68, 70, 70, 70, 72, 75, "…", 1251, 1302, 1346, 1349, 1363], "ζ = 1/4*": [14, 14, 29, 34, 36, 41, 42, 46, 51, 58, 64, 68, 69, 70, 71, "…", 1251, 1309, 1337, 1355, 1363], "ζ = 1/2": [25, 25, 29, 29, 39, 39, 45, 45, 59, 59, 65, 65, 70, 70, 72, 72, 78, 78, 87, 87, 94, 94, 106, 106, 119, 119, 130, 130, 189, 189, "…", 1207, 1207, 1244, 1244, 1250, 1250, 1323, 1323, 1360, 1360]}}, "density_of_states": {"bin_width_cm-1": 100, "percent_of_modes": [20, 8, 7, 13, 7, 14, 5, 4, 0, 0, 4, 7, 8, 4]}, "mean_frequency_cm-1": 520, "mean_frequency_by_element_cm-1": {"Li": 411, "C": 968, "S": 677, "O": 497, "F": 379}, "debye_temperature_of_the_mean_frequency_K": 998, "widest_gap_cm-1": 258, "branch_groups": [{"branches": 28, "range_cm-1": [0, 145], "kinetic_energy_percent": {"F": 46, "O": 37, "S": 11}}, {"branches": 6, "range_cm-1": [182, 217], "kinetic_energy_percent": {"O": 51, "F": 39}}, {"branches": 2, "range_cm-1": [228, 246], "kinetic_energy_percent": {"F": 50, "O": 43}}, {"branches": 16, "range_cm-1": [289, 390], "kinetic_energy_percent": {"F": 37, "O": 30, "Li": 27}}, {"branches": 16, "range_cm-1": [404, 534], "kinetic_energy_percent": {"Li": 35, "F": 30, "O": 29}}, {"branches": 8, "range_cm-1": [574, 607], "kinetic_energy_percent": {"O": 34, "F": 33, "S": 18}}, {"branches": 4, "range_cm-1": [631, 662], "kinetic_energy_percent": {"S": 37, "O": 34, "F": 15}}, {"branches": 4, "range_cm-1": [768, 771], "kinetic_energy_percent": {"F": 72, "S": 12}}, {"branches": 4, "range_cm-1": [1029, 1069], "kinetic_energy_percent": {"O": 63, "C": 21, "F": 10}}, {"branches": 12, "range_cm-1": [1152, 1222], "kinetic_energy_percent": {"C": 62, "F": 19, "O": 11}}, {"branches": 8, "range_cm-1": [1241, 1363], "kinetic_energy_percent": {"O": 52, "S": 37}}], "zero_point_energy_meV_per_atom": 96.8, "vibrational_free_energy_meV_per_atom": {"50 K": 96, "100 K": 93, "200 K": 82, "298 K": 64, "600 K": -20, "1000 K": -182}, "vibrational_entropy_J_per_K_mol_atoms": {"50 K": 3.4, "100 K": 7.6, "200 K": 14.4, "298 K": 20.0, "600 K": 33.0, "1000 K": 44.4}, "isochoric_heat_capacity_J_per_K_mol_atoms": {"50 K": 4.6, "100 K": 7.6, "200 K": 12.5, "298 K": 15.8, "600 K": 21.0, "1000 K": 23.2}, "isochoric_specific_heat_at_298_K_J_per_g_K": 0.909, "mean_on_site_force_constant_N_per_m": {"Li": 76, "C": 770, "S": 1283, "O": 400, "F": 282}, "rms_displacement_along_one_axis_at_298_K_Å": null, "rms_displacement_along_one_axis_at_0_K_Å": null, "rms_displacement_by_axis_at_298_K_Å": null}, "ground_state": {"method": "r²SCAN+rVV10", "program": "dft", "energy_above_hull_meV_per_atom": 135, "magnetic_order": "none"}, "notes_on_the_results": {"notes": ["No mode is imaginary at the wavevectors that were calculated. Between them the interpolation dips to 4i cm⁻¹ in a few modes, which is probably its own error.", "The zone's boundary is listed only where a wave doubles the cell. The softest mode there has 36% of its kinetic energy on F, 33% on O and 20% on S, and moves the atoms mostly along b.", "The displacements are unsettled and may be far off, and the sums at 50 to 200 K are less sure than the rest, since they rest on the longest waves, which the interpolation makes too soft.", "The dispersion's lines are in the reciprocal axes of the conventional cell, and run from Γ up to the wave that doubles the primitive cell. A point with * is interpolated, which is least sure for the lowest branches, and can make a real mode imaginary. At ζ = 0 the longitudinal modes have their shift for that direction. On a superlattice under 10 Å across, a low mode with * can be off by half or more, as one was in our test of HfVGe. Here the interpolation may well make the lowest modes too soft. Only the lowest and the highest modes are listed, and … stands for the rest.", "The remaining notes are on the crystal's structure and ground state.", "Its volume ends 7% smaller than in the measured structure from which it began. The calculation leaves out thermal and zero-point expansion."]}, "run_times": {"this_property": ["r²SCAN+rVV10 single point, 249 runs: from 5 s (36 atoms, 32 k-points) to 57 s (72 atoms, 16 k-points) on 16 vCPUs, summing to 1.8 h.", "r²SCAN DFPT permittivity and Born charges with their ground state (36 atoms, 24 k-points, further k-points of its own for the field's response): 12 s on 16 vCPUs (AMD EPYC).", "phonopy, phonon spectrum and thermal properties from given force constants (36 atoms): 15 s on 4 vCPUs (AMD EPYC).", "phonopy, phonon density of states from given force constants (36 atoms): 4 s on 4 vCPUs (AMD EPYC).", "phonopy, phonon dispersion from given force constants (36 atoms): 2 s on 4 vCPUs (AMD EPYC).", "Together these used 29 vCPU-hours."]}}